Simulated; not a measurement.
{"formula": "Ba4O3", "space_group": "R-3m", "property": "optical response and colour of a metal", "method": {"name": "r²SCAN+rVV10", "program": "dft", "known_error": "In our tests on 21 metals, its reflectance near 633 nm missed the measured one by 4 percentage points in the median, but by 19 to 28 in copper, TiN and AuAl₂, and in an earlier test by 38 in VN."}, "notes": ["The spectrum is that of independent particles, without local fields or spin–orbit coupling. The free electrons' damping isn't calculated, but taken as 0.1 eV. The transitions between bands are smeared by 0.1 eV, and their lifetimes, which would smooth peaks and dips, are left out.", "A reflectance is a flat surface's at normal incidence, and the colour is that of its mirror reflection in daylight. They and ε are means over polarisations. The film is free-standing and has that mean ε, and the sunlight is AM1.5G. The sphere is far smaller than the wavelength, and a value for a range is a mean over photon energy. The dip is the lowest clear local minimum from 390 to 750 nm, and its place is only rough.", "Local fields would change ε most for light polarised perpendicular to its layers.", "The lowest plasmon is taken as the first energy at which ε₁ rises through zero with an ε₂ under 2, or under 5 if that zero is sharp. The strongest peak of energy loss can lie far higher."], "values": {"unscreened_plasma_energy_of_free_electrons_eV": 2.41, "least_unscreened_plasma_energy_over_polarisations_eV": 1.63, "polarisation_of_plasmon_and_onset": "across c", "lowest_plasmon_eV": 1.96, "interband_onset_eV": null, "width_of_clear_window_above_plasmon_eV": 1.78, "reflectance_percent": {"450 nm": 12, "550 nm": 7, "633 nm": 18, "650 nm": 22}, "permittivity_at_633_nm": {"ε1": 1.8, "ε2": 1.4}, "dip_in_reflectance": {"wavelength_nm": 540, "reflectance_percent": 6}, "interband_ε2": {"0.5 eV": 25, "0.75 eV": 14, "1 eV": 5.2, "1.25 eV": 2.5, "1.5 eV": 1.4, "2 eV": 1.6, "3 eV": 1.0, "5 eV": 3.0}, "colour_CIELAB": {"L*": 37, "a*": 20, "b*": -5, "C*": 21}, "sunlight_absorbed_by_an_opaque_piece_percent": 64, "daylight_through_a_10_nm_film_percent": 84, "width_of_hyperbolic_range_eV": 0.22, "absorption_of_a_small_sphere_in_water_um2_per_um3": {"400 to 700 nm": 11, "700 to 1350 nm": 31}, "mean_interband_ε2_from_800_to_2500_nm": 8.6}, "structure": {"cell": {"a": 3.923, "c": 40.604}, "sites": [["Ba", "6c", 0, 0, 0.1139], ["Ba", "6c", 0, 0, 0.3712], ["O", "3a", 0, 0, 0], ["O", "6c", 0, 0, 0.252]], "relaxed_in": "r²SCAN+rVV10", "starting_structure": "a calculated one from the Alexandria database"}, "ground_state": {"method": "r²SCAN+rVV10", "program": "dft", "energy_above_hull_meV_per_atom": 44, "magnetic_order": "none"}, "notes_on_the_results": {"notes": ["The free electrons' plasma energy is 2.41 eV (2.7 across c and 1.6 along c). The plasmon is given for light polarised across c, where the crystal conducts best. With the transitions between bands, the lowest plasmon lies at 1.96 eV, where that polarisation's ε₁ rises through zero and ε₂, with the free electrons' part, is 0.75. By axis, the lowest plasmons are: 1.96 eV across c and 1.41 eV (a zero at 0.36 eV is too damped) along c.", "Up to 8 eV, the mean ε₂ of the transitions between bands has local peaks of 25 at 0.5 eV, 2.0 at 2.1 eV, 3.0 at 5.0 eV and 3.2 at 6.2 eV. For light polarised across c, the ε₂ of the transitions between bands is already over 1 at 0.3 eV, the lowest energy that is looked at, so no onset is given. But it falls under 1 higher up. Counting only energies below 5 eV, it stays there longest from 1.79 eV, and that stretch ends at 3.74 eV. It stays under 1 from the plasmon up to 3.74 eV, which is a clear window of 1.78 eV.", "Between 0.5 and 5 eV, a small sphere of it in water absorbs with its most prominent peak at 1.47 eV, where its cross-section for each volume is 46 μm² per μm³ and ε is −2.8 + 2.2i for the polarisation that absorbs most. The sphere's plasmon needs ε₁ near −3.5 and a small ε₂.", "From 1.47 eV to 1.69 eV the crystal is hyperbolic: ε₁ is negative for one polarisation and positive for another, and in both larger in size than ε₂. The loss matters least at 1.49 eV, where ε is −2.7 + 2.1i across c and 1.0 + 0.78i along c. Its lower end is set by the positive ε₁, and just beyond it ε is 0.68 + 0.82i along c. Its upper end is set by the negative ε₁, and just beyond it ε is −1.3 + 1.3i across c."]}, "run_times": {"this_property": ["r²SCAN+rVV10 single point with independent-particle optics (7 atoms, 432 k-points, 71 empty bands): 23 min on 4 vCPUs (AMD EPYC)."]}}